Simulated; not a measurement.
{"formula": "FeCo2InC", "space_group": "P4/mmm", "property": "magnetic ground state among collinear orders", "method": {"name": "r²SCAN", "program": "dft", "known_error": "On metals of V to Ni other than oxides and halides in our tests, it told rightly whether a magnet has a net moment or is an antiferromagnet in 82 of 96, made strong magnets' net moments 14% too large on average, and gave moments to 13 of 22 that have no magnetic order. Its competing phases and elements may have used any of our builds. Put on one zero, their energies agreed within 0.13 meV per atom in nine of ten, but about one magnetic run in fifty ended in another state."}, "notes": ["The moments are spins alone, and a site's is that within a sphere whose radius is about 0.4 of its atom's shortest bond.", "Moments that are too large can reverse the polarisation's sign, as they do in iron.", "r²SCAN puts the magnetic metals Cr, Fe and Co too low in energy beside many of their compounds, so one that has been made can seem unstable, most of all where that element is among its competing phases.", "In our tests r²SCAN made most magnetic metals' net moments too large, a few by over half. A weak moment can be several times too large, and even a large one may not be real."], "caution": "Some of these results are doubtful; see the notes after them.", "values": {"magnetic_order": "ferromagnetic", "kind_of_order_is_decided_in_this_method": true, "net_moment_μB_per_formula_unit": 4.12, "magnetisation_T": 0.84, "site_moments_μB": {"Fe": 2.16, "Co": 1.02, "In": -0.06, "C": -0.04}, "spin_polarisation_at_fermi_level_percent": -36, "list_of_orders": [{"order": "parallel spins", "energy_meV_per_magnetic_atom": 0}, {"order": "spins opposed in 1/4 of the Co–Fe pairs at 2.72 Å, 1/4 of the Co–Co pairs at 2.73 Å and half of the Fe–Fe pairs at 3.83 Å", "energy_meV_per_magnetic_atom": 11.1}, {"order": "spins opposed in half of the Co–Fe pairs at 2.72 Å, half of the Co–Co pairs at 2.73 Å and all of the Fe–Fe pairs at 3.83 Å", "energy_meV_per_magnetic_atom": 17.8}, {"order": "Co opposed to Fe (spins opposed in all of the Co–Fe pairs at 2.72 Å, none of the Co–Co pairs at 2.73 Å and none of the Fe–Fe pairs at 3.83 Å) (1.3 μB on Co)", "energy_meV_per_magnetic_atom": 56}]}, "structure": {"cell": {"a": 3.866, "c": 3.832}, "sites": [["Fe", "1a", 0, 0, 0], ["Co", "2e", 0, 0.5, 0.5], ["In", "1c", 0.5, 0.5, 0], ["C", "1b", 0, 0, 0.5]], "relaxed_in": "r²SCAN", "starting_structure": "a calculated one from the Alexandria database"}, "ground_state": {"method": "r²SCAN", "program": "dft", "energy_above_hull_meV_per_atom": 222}, "notes_on_the_results": {"notes": ["By their coarse meshes of k-points, the list's energies can be several meV off.", "The polarisation is averaged over about 0.1 eV, and is negative since it favours the minority spin.", "This is the lowest state found from 16 collinear starts. The list's distances and energies, per Fe or Co atom, are from rougher runs with fewer k-points, on the structure relaxed from parallel spins. With the two compared states relaxed and with the full k-points, the best other state of short period (spins opposed in half of the Co–Fe pairs at 2.72 Å, half of Co–Co at 2.73 Å and all of Fe–Fe at 3.83 Å) lies 10.1 meV per Fe or Co atom higher. An order that turns over less often, as with two layers up and two down, or unevenly, as with one spin in four, lies closer to parallel spins, at +8.6 meV per Fe or Co atom with the full k-points, but isn't counted as the best other state. The list leaves out further states, from +24 up.", "The best other state, which lay at +17.8 meV per Fe or Co atom in the rougher runs, has relaxed into a structure that differs from the ground state's by a strain of up to 2.4%. A start with parallel spins that is relaxed from there reaches no clearly lower form."]}}